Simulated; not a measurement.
{"formula": "In3AlAs4", "space_group": "P-43m", "property": "a dopant's or impurity's charge states, levels and formation energy", "of": {"defect": "Se on As's site"}, "series": ["Guests on As's site in In3AlAs4 (P-43m)", "Se on As's site in different crystals"], "results": {"r²SCAN+rVV10": {"method": {"name": "r²SCAN+rVV10 supercell at one k-point, searched from several starting structures in PBEsol, corrected for its size, and set against HSE06's band edges, with the energies of the states that are stable or nearly so from a larger supercell of 96 atoms at four k-points", "program": "VASP 6.6.1 for the supercells and the alignment of the band edges, and our DFT code for the host's permittivities, gap in HSE06 and competing phases, with our own scripts for the search, the relaxations and the size correction", "known_error": "As it's run here, 16 levels of single donors were 0.12 eV from measured ones on average, or 39% of their mean depth. It gave no value for 4 more, which may be the harder ones. The tests of the method as it's run here weren't blind: the calculation, and our rules for which values count, were refined after results on those cases had been seen, though nothing was fitted to them. With earlier builds and no larger supercell, a blind test missed our pass mark on 20 donors, whose depths were 0.15 eV from measured ones on average (75% of the mean depth). Formation energies were checked only for 8 interstitial 3d metals in Si, and were 0.43 eV (16%) from measured ones on average, and mostly too low.", "formation_energies": "They are VASP's, all lowered by 0.02 eV, which is our DFT code's difference from it on single points at a charge of +1, each with its own elements. That is because VASP's PAW files here are lighter."}, "values": {"host_band_gap_in_HSE06_eV": 1.04, "stable_charges": [1, 0], "transition_levels": [{"charges": "+1/0", "rests_on": "a hydrogen-like model with r²SCAN's band mass", "above_valence_band_eV": 1.03, "below_conduction_band_eV": 0.0, "kind": "shallow donor"}], "formation_energy_with_fermi_level_at_valence_band_top_eV": {"+1": -0.52, "0": 0.51}, "formation_energy_with_fermi_level_in_mid_gap_eV": 0.0, "growth_for_these_energies": {"favours_the_defect": "most", "chemical_potentials_from_elements_at_0_K_eV": {"Se": -1.12, "As": -0.42}, "in_equilibrium_with": ["the phases into which the crystal would decompose, in its place", "solid InAs from the Materials Project", "solid AlAs from the Materials Project", "solid InAlSe₂ from OQMD"]}}, "bader_charges": {"method": "Bader's partition of r²SCAN+rVV10's density in our DFT code, on VASP's structures and spins, in units of e. They are usually much smaller than formal charges.", "by_the_cell's_charge": {"+1": {"guest": -1.06, "atom_that_it_replaces": -1.15, "nearest_neighbours": [{"element": "In", "count": 3, "mean_charge": 0.9, "in_the_perfect_crystal": 0.84}, {"element": "Al", "count": 1, "mean_charge": 2.09, "in_the_perfect_crystal": 2.08}]}}}, "second_code": {"method": "Our DFT code repeated the stable states in r²SCAN+rVV10 as single points on VASP's structures and spins, with its own PAW files and its own energies of the elements. It then searched each for a lower electronic state, with the spin free and the atoms held. The structures, the band edges, any change in a larger supercell and any hydrogen-like estimate are taken from the first calculation, so those aren't checked.", "formation_energy_from_the_elements_in_mid_gap": {"VASP_eV": -0.68, "dft_eV": -0.7, "difference_as_percent": -2.3}, "search_by_charge": {"+1": "It found no state more than 0.05 eV lower."}}}, "HSE06": {"method": {"name": "HSE06 supercell at one k-point, with the atoms relaxed from where r²SCAN+rVV10 left them after a search in PBEsol, and corrected for its size, with r²SCAN+rVV10's changes of energy in a larger supercell of 96 atoms at four k-points", "program": "Our DFT code, after the semilocal runs in VASP 6.6.1, with our own scripts for the search, the relaxations and the size correction", "known_error": "As it's run here, 19 levels of single donors were 0.10 eV from measured ones on average, or 32% of their mean depth. It gave no value for 1 more, which may be the harder ones. The tests of the method as it's run here weren't blind: the calculation, and our rules for which values count, were refined after results on those cases had been seen, though nothing was fitted to them. With an earlier build of VASP, no larger supercell and the atoms held, a blind test missed our pass mark on 20 donors, whose depths were 0.13 eV from measured ones on average (59% of the mean depth)."}, "values": {"host_band_gap_eV": 1.04, "stable_charges": [1, 0], "transition_levels": [{"charges": "+1/0", "rests_on": "a hydrogen-like model with r²SCAN's band mass", "above_valence_band_eV": 1.04, "below_conduction_band_eV": 0.0, "kind": "shallow donor"}]}}, "DD-RSH-CAM": {"method": {"name": "DD-RSH-CAM supercell at one k-point, with the atoms relaxed from where r²SCAN+rVV10 left them after a search in PBEsol, and corrected for its size, with r²SCAN+rVV10's changes of energy in a larger supercell of 96 atoms at four k-points", "program": "Our DFT code, after the semilocal runs in VASP 6.6.1, with our own scripts for the search, the relaxations and the size correction", "known_error": "As it's run here, 20 levels of single donors were 0.15 eV from measured ones on average, or 50% of their mean depth, and mostly too deep. The tests of the method as it's run here weren't blind: the calculation, and our rules for which values count, were refined after results on those cases had been seen, though nothing was fitted to them. With an earlier build of VASP, no larger supercell and the atoms held, a blind test missed our pass mark on 17 donors, whose depths were 0.19 eV from measured ones on average (79% of the mean depth)."}, "values": {"host_band_gap_eV": 1.15, "stable_charges": [1, 0], "transition_levels": [{"charges": "+1/0", "rests_on": "a hydrogen-like model with r²SCAN's band mass", "above_valence_band_eV": 1.15, "below_conduction_band_eV": 0.0, "kind": "shallow donor"}]}}}, "agreement": "The functionals r²SCAN+rVV10, HSE06 and DD-RSH-CAM agree that this defect can turn positive (a donor level), and that it is stable at a charge of +1 and 0. A level counts here however deep it is, and needn't dope the crystal. The one level that can be compared is (+1/0): r²SCAN+rVV10, HSE06 and DD-RSH-CAM make it shallow by the same hydrogen-like model, and differ by 1% of the gap. These results aren't independent: the hybrids start from r²SCAN+rVV10's structures and spins, or from each other's, and try no other charge, and r²SCAN+rVV10 takes HSE06's band edges.", "formation_energy_from_the_elements_in_mid_gap": {"about": "The guest comes from its element at 0 K, and any atom that it replaces returns to its own, so no compound limits their chemical potentials. The Fermi level is in the middle of HSE06's gap, and each method has its own lowest charge there. The elements have r²SCAN's structures and magnetic orders in each method, but for weak moments and moves worth under 0.05 eV, and any change that r²SCAN found in a larger supercell is added in each. Unless it's noted otherwise, the r²SCAN and rev-vdW-DF2 values are VASP's, shifted by our DFT code's difference from it on single points in r²SCAN. The HSE06 value comes from the same code and supercells as its levels, with no dispersion forces. The rev-vdW-DF2 value comes from single points in VASP on r²SCAN's structures and spins, at each charge within 0.5 eV of the lowest in r²SCAN. HSE06's and rev-vdW-DF2's formation energies haven't been checked against measurements.", "r²SCAN+rVV10": {"program": "VASP, shifted towards our DFT code", "charge": 1, "energy_eV": -0.7}, "HSE06": {"program": "our DFT code", "charge": 1, "energy_eV": -0.72, "by_charge_with_fermi_level_at_valence_band_top_eV": {"+1": -1.24}}, "rev-vdW-DF2": {"program": "VASP, shifted towards our DFT code", "charge": 1, "energy_eV": -0.66}, "agreement": {"on_the_sign": "they agree", "spread_eV": 0.06, "spread_as_percent_of_the_mean_size": 9}}, "explaining_quantities": {"about": "These are for the first supercell, and the charges that came out stable, except those whose energy is only an estimate. Each functional relaxes from the last one's structure, and stops once it's predicted to gain under 8 meV more (16 in r²SCAN, after its first step), so distances may be a few hundredths of an Å off its own minimum, or still the last one's. One k-point can split bonds that should be equal, by as much as 6% for a soft centre in a narrow gap, and so a splitting of that size doesn't show a real distortion. A guest's move off its site may be false too. Orbitals are Kohn–Sham ones at the supercell's one k-point, which misses the band edges, and count from that functional's own valence-band top with no correction for the cell's charge, so they aren't transition levels. The nearest atoms needn't all be bonded.", "host_band_edges_on_r²SCAN+rVV10's_structure_with_the_mean_potentials_aligned": {"r²SCAN+rVV10": {"valence_band_top_eV": 0.0, "conduction_band_bottom_eV": 0.74}, "HSE06": {"valence_band_top_eV": -0.17, "conduction_band_bottom_eV": 0.87}}, "host_static_permittivity_in_r²SCAN_principal_values": [13.6, 13.6, 13.6], "r²SCAN+rVV10": {"moments_and_shares": "within VASP's atomic spheres", "nearest_atoms_of_the_replaced_atom_Å": {"Al": [2.48], "In": [2.62, 2.62, 2.62]}, "by_charge": {"+1": {"no_atom_moved_in_this_functional": true, "nearest_atoms_Å": {"Al": [2.53], "In": [2.73, 2.74, 2.74]}, "guest_off_its_site_Å": 0.02, "largest_move_of_a_host_atom_Å": 0.13, "the_cell's_moment_μB": 0, "highest_filled_orbital": {"eV": -0.53, "percent_on_the_guest": 0}, "lowest_empty_orbital": {"eV": 1.94, "percent_on_the_guest": 6}}}}, "HSE06": {"moments_and_shares": "Hirshfeld's and Voronoi's, in our DFT code", "nearest_atoms_of_the_replaced_atom_Å": {"Al": [2.48], "In": [2.62, 2.62, 2.62]}, "by_charge": {"+1": {"nearest_atoms_Å": {"Al": [2.53], "In": [2.74, 2.74, 2.74]}, "guest_off_its_site_Å": 0.0, "largest_move_of_a_host_atom_Å": 0.12, "the_cell's_moment_μB": 0, "highest_filled_orbital": {"eV": -0.58, "percent_on_the_guest": 0}, "lowest_empty_orbital": {"eV": 2.3, "percent_on_the_guest": 6}}}}, "DD-RSH-CAM": {"moments_and_shares": "Hirshfeld's and Voronoi's, in our DFT code", "nearest_atoms_of_the_replaced_atom_Å": {"Al": [2.48], "In": [2.62, 2.62, 2.62]}, "by_charge": {"+1": {"nearest_atoms_Å": {"Al": [2.52], "In": [2.74, 2.74, 2.74]}, "guest_off_its_site_Å": 0.0, "largest_move_of_a_host_atom_Å": 0.11, "the_cell's_moment_μB": 0, "highest_filled_orbital": {"eV": -0.57, "percent_on_the_guest": 0}, "lowest_empty_orbital": {"eV": 2.34, "percent_on_the_guest": 5}}}}}, "structure": {"host": {"relaxed_in": "r²SCAN+rVV10", "relaxed_by": "our DFT code", "cell": {"a": 5.973}, "sites": [["In", "3c", 0, 0.5, 0.5], ["Al", "1a", 0, 0, 0], ["As", "4e", 0.2392, 0.2392, 0.2392]], "starting_structure": "an ordered model of a disordered alloy, made by putting other elements into a structure from the Materials Project or the Crystallography Open Database and relaxing it with the learned potential PET-OMat"}, "defect_in_r²SCAN+rVV10": {"supercell_vectors_Å": [[-5.973, -5.973, 5.973], [-5.973, 5.973, 5.973], [-5.973, 0.0, -11.945]], "the_16_nearest_atoms_from_the_guest_by_charge_Å": {"+1": [["Al", -1.46, -1.47, -1.46], ["In", 1.62, 1.6, -1.51], ["In", -1.51, 1.61, 1.62], ["In", 1.63, -1.51, 1.61], ["As", -2.86, -0.01, -2.86], ["As", 0.01, -2.87, -2.86], ["As", -2.86, -2.87, 0.01], ["As", -0.03, 3.09, -2.87], ["As", -2.87, 3.08, -0.03], ["As", -2.87, -0.04, 3.11], ["As", 3.12, -0.04, -2.87], ["As", -0.02, -2.88, 3.11], ["As", 3.12, -2.89, -0.03], ["As", 0.03, 3.1, 3.11], ["As", 3.12, 3.09, 0.02], ["As", 3.13, 0.01, 3.12]]}}}, "notes": {"on all the methods": ["Charges from +1 to −1 were calculated, in a supercell of 48 atoms whose images lie 10.3 Å apart. There, at one mean-value k-point, away from Γ, VASP relaxed 24 defect structures with PBEsol, and then, with r²SCAN+rVV10, the best at each charge that the defect held. A relaxation stops, often at its first step in the second functional, once it is predicted to gain under 4 meV more in the first or 8 meV in the second (16 after its first step), and that gain is counted. One that runs out of steps may have up to 50 meV left. The size correction (after Kumagai and Oba) uses a static permittivity of 13.6. Of the structures in PBEsol, 12 began from random distortions, at a charge of +1. Where PBEsol left other forms near the best there, the lowest few were relaxed in r²SCAN+rVV10 too. That stage found no clearly lower state that is counted. Since the first supercell's size can decide between close structures, one more of them, at a charge of +1, was relaxed in r²SCAN+rVV10 in a larger one too. No clearly lower state came of that.", "Only the nearest neighbours are listed, so longer bonds may be left out.", "Every value leaves out spin–orbit coupling, which in r²SCAN+rVV10 narrows the host's gap by 0.10 eV (14%).", "The host was relaxed with its symmetry kept. On a coarser k-mesh that both codes took, VASP's gap with the supercell's PAW files differs from our DFT code's in HSE06 by −0.013 eV (−1.3%), and in DD-RSH-CAM by −0.074 eV (−6.4%). The conduction-band bottom is set by our DFT code's gap, so depths below it from VASP's cells would change by as much against VASP's own.", "DD-RSH-CAM's share of exact exchange comes from the electronic permittivity in r²SCAN, and wasn't made self-consistent. Fitted to the screening in the random-phase approximation on r²SCAN's bands, its inverse range is 1.17 Å⁻¹.", "The search can still miss a lower structure. In 91 settled defects of a random sample, twelve further random starting structures at each charge that they held lowered the least energy at some Fermi level by over 0.1 eV in 11, in r²SCAN's first supercell. The median of those falls was 0.4 eV (17% of the gap), and the largest 1.9 eV. Counting unstable charges too, 27 of 424 states fell by over 0.1 eV. This record's values include no such further random structures.", "To scale any error here, 0.1 eV is 9.6% of this crystal's gap in HSE06. The tests and other runs of ours that the methods' notes cite mostly used earlier builds of the programs."], "on r²SCAN+rVV10": ["Aligned by the mean electrostatic potential, HSE06's valence-band top lies 0.17 eV below r²SCAN+rVV10's, and its conduction-band bottom 0.13 eV above r²SCAN+rVV10's, whose gap is 0.74 eV with the supercell's settings. Unless it is said below, a deep level stays put while those edges move, so its depth changes by that edge's shift.", "With r²SCAN+rVV10, VASP also relaxed the states that are stable or nearly so in a larger supercell, of 96 atoms whose images lie 14.6 Å apart, and corrected them likewise. That changed their energies by −0.01 eV at +1. In that cell they and the perfect crystal were last relaxed with four k-points in place of one, which by itself changed their energies by up to 0.01 eV. The results include those changes, while the structures are the first cell's. Any other charge takes the change of the nearest one that was repeated. Counting from the valence-band top, the first cell alone gave (+1/0) shallow, under 0.01 eV from the conduction-band bottom by a hydrogen-like model.", "The level (+1/0) is shallow: no deeper state of its electron was found by a search that began in PBEsol, and a hydrogen-like model with a calculated band mass of 0.076 free-electron masses binds it by under 0.01 eV.", "At a charge of +1, it has 1 Al at 2.53 Å and 3 In at 2.74 Å, where As had 1 Al at 2.47 Å and 3 In at 2.63 Å.", "These energies put the crystal 8 meV per atom above its competing phases of other formulas, which is within the functional's error, so it is taken as level with them, which narrows the chemical potentials' range or fixes them.", "With the Fermi level at the valence-band top, the formation energy is 3.44 eV at a charge of −1. By these runs that charge is never stable, and in a larger cell the defect may not keep it.", "With the Fermi level less than 0.52 eV above the valence-band top its energy is below zero, so it would form until it had pushed the Fermi level back.", "The chemical potentials rest on energies at 0 K in r²SCAN+rVV10, by our DFT code, of the elements, the host and any competing phases, each relaxed within its symmetry and searched for lower magnetic states in small cells. Those phases were picked from lists of known and predicted crystals by earlier calculations and learned potentials' estimates, so one may have been missed. Unmeasured cells that seem to be only the host with a little of the guest weren't counted.", "The formation energy depends only on the difference between the two chemical potentials, and other pairs may give the same.", "The potentials depend on a compound of which our lists have no measured structure. If it isn't really so stable, the defect would usually cost less."], "on HSE06": ["Our DFT code then relaxed the perfect cell and three of the defect's structures in HSE06, on the same lattice but without dispersion forces. The perfect cell's atoms hardly moved. The valence-band top and the gap of 1.04 eV are HSE06's by our DFT code for the crystal's own cell, whose atoms were relaxed likewise, but on a k-mesh and with its symmetry kept. That hardly changed the gap.", "At each structure's end our DFT code searched for a lower electronic state, with the net spin free. The atoms were held in that search, so it can miss a state that is lower only once they have moved. For the states that count it found none more than 0.03 eV lower.", "With r²SCAN+rVV10, VASP also relaxed the states that are stable or nearly so in a larger supercell, of 96 atoms whose images lie 14.6 Å apart, and corrected them likewise. That changed their energies by −0.01 eV at +1. In that cell they and the perfect crystal were last relaxed with four k-points in place of one, which by itself changed their energies by up to 0.01 eV. HSE06 wasn't run in that cell, and its energies at those charges are given the same changes. Any other charge takes the change of the nearest one that was repeated.", "As the Fermi level rises through the gap, the defect's charge goes from +1 to 0. (+1/0) is shallow: no deeper state of its electron was found, and a hydrogen-like model with a calculated band mass of 0.076 free-electron masses binds it by under 0.01 eV. No negative state was found to be stable in the gap.", "Counting from the valence-band top, the study from r²SCAN+rVV10's energies, in the same gap, has (+1/0) shallow, under 0.01 eV from the conduction-band bottom by a hydrogen-like model.", "At a charge of +1, it has 1 Al at 2.53 Å and 3 In at 2.74 Å, where As had 1 Al at 2.47 Å and 3 In at 2.63 Å.", "The defect's own relaxation in HSE06 gained 0.00 eV at +1, 0.01 eV at 0 and 0.01 eV at −1.", "A shallow level's depth isn't the hybrid's own, since the model takes the mass and permittivity that the study in r²SCAN used."], "on DD-RSH-CAM": ["Our DFT code then relaxed the perfect cell and three of the defect's structures in DD-RSH-CAM, on the same lattice but without dispersion forces. The perfect cell's atoms hardly moved. The valence-band top and the gap of 1.15 eV are DD-RSH-CAM's by our DFT code for the crystal's own cell, whose atoms were relaxed likewise, but on a k-mesh and with its symmetry kept. That hardly changed the gap. DD-RSH-CAM's share of exact exchange falls from 100% at short range to 9% at long range, which is the inverse of the crystal's electronic permittivity, and is half way between at 0.4 Å.", "At each structure's end our DFT code searched for a lower electronic state, with the net spin free. The atoms were held in that search, so it can miss a state that is lower only once they have moved. For the states that count it found none more than 0.03 eV lower.", "With r²SCAN+rVV10, VASP also relaxed the states that are stable or nearly so in a larger supercell, of 96 atoms whose images lie 14.6 Å apart, and corrected them likewise. That changed their energies by −0.01 eV at +1. In that cell they and the perfect crystal were last relaxed with four k-points in place of one, which by itself changed their energies by up to 0.01 eV. DD-RSH-CAM wasn't run in that cell, and its energies at those charges are given the same changes. Any other charge takes the change of the nearest one that was repeated.", "As the Fermi level rises through the gap, the defect's charge goes from +1 to 0. (+1/0) is shallow: no deeper state of its electron was found, and a hydrogen-like model with a calculated band mass of 0.076 free-electron masses binds it by under 0.01 eV. No negative state was found to be stable in the gap.", "Counting from the valence-band top, the study from r²SCAN+rVV10's energies, in HSE06's gap of 1.0 eV, has (+1/0) shallow, under 0.01 eV from the conduction-band bottom by a hydrogen-like model.", "At a charge of +1, it has 1 Al at 2.52 Å and 3 In at 2.74 Å, where As had 1 Al at 2.47 Å and 3 In at 2.63 Å.", "The defect's own relaxation in DD-RSH-CAM gained 0.00 eV at +1, 0.00 eV at 0 and 0.01 eV at −1.", "A shallow level's depth isn't the hybrid's own, since the model takes the mass and permittivity that the study in r²SCAN used."]}, "run_times": ["HSE06 single point, with a search for lower states, in our DFT code (48 atoms): 138 s on 8 vCPUs (AMD EPYC).", "HSE06 relaxation, with a search for lower states, in our DFT code, 4 runs (48 atoms): 60 to 425 s each on 8 vCPUs (AMD EPYC, Intel Xeon).", "HSE06 band edges of the host in our DFT code (8 atoms): 7 s on 16 vCPUs (AMD EPYC).", "HSE06 relaxation of the host's own cell in our DFT code (8 atoms): 22 s on 8 vCPUs (Intel Xeon).", "HSE06 band edges of the host in our DFT code (8 atoms): 18 s on 8 vCPUs (AMD EPYC).", "DD-RSH-CAM single point, with a search for lower states, in our DFT code (48 atoms): 179 s on 8 vCPUs (AMD EPYC).", "DD-RSH-CAM relaxation, with a search for lower states, in our DFT code, 4 runs (48 atoms): 82 to 820 s each on 8 vCPUs (AMD EPYC, Intel Xeon).", "DD-RSH-CAM band edges of the host in our DFT code (8 atoms): 8 s on 16 vCPUs (AMD EPYC).", "DD-RSH-CAM relaxation of the host's own cell in our DFT code (8 atoms): 57 s on 8 vCPUs (Intel Xeon).", "DD-RSH-CAM band edges of the host in our DFT code (8 atoms): 63 s on 8 vCPUs (Intel Xeon).", "HSE06 single point of a reference in our DFT code, 2 runs (2 to 3 atoms): 17 to 28 s each on 8 vCPUs (AMD EPYC).", "r²SCAN+rVV10 single point, with a search for lower states, in our DFT code, 2 runs (48 atoms): 78 to 118 s each on 8 vCPUs (AMD EPYC, Intel Xeon).", "r²SCAN+rVV10 single point of a reference in our DFT code, 2 runs (2 to 3 atoms): 3 to 7 s each on 8 vCPUs (AMD EPYC, Intel Xeon)."]}